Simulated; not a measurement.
{"formula": "Ge2S3", "space_group": "Pnma", "property": "point defect", "of": {"defect": "As on S's site", "site": ["S", "4c", 0.025, 0.25, 0.3962]}, "method": {"name": "DD-RSH-CAM supercell at one k-point, with the atoms held where r²SCAN+rVV10 left them after a search in PBEsol, and corrected for its size", "program": "VASP 6.6.1, with our DFT code for the band gap and the permittivities, and pydefect 0.10.1 for the correction", "known_error": "Four deep acceptors' levels were 0.4 to 1.2 eV deeper than measured."}, "notes": ["Only the nearest neighbours are listed, so longer bonds may be left out."], "caution": "Some of these results are doubtful; see the notes after them.", "values": {"host_band_gap_eV": 1.1, "stable_charges": null, "transition_levels": [{"charges": "+1/-1", "above_valence_band_eV": null, "below_conduction_band_eV": null}]}, "structure": {"cell": {"a": 8.741, "b": 3.472, "c": 13.639}, "sites": [["Ge", "4c", 0.0546, 0.25, 0.1631], ["Ge", "4c", 0.1523, 0.25, 0.5518], ["S", "4c", 0.025, 0.25, 0.3962], ["S", "4c", 0.1759, 0.25, -0.0011], ["S", "4c", 0.2664, 0.25, 0.709]], "relaxed_in": "r²SCAN+rVV10", "starting_structure": "a guess, made by putting other elements into another crystal's structure, and relaxing or resizing it with learned potentials"}, "ground_state": {"method": "r²SCAN+rVV10", "program": "our DFT code", "energy_above_hull_meV_per_atom": 83, "magnetic_order": "none"}, "notes_on_the_results": {"notes": ["Charges from +1 to −1 were calculated, in a supercell of 80 atoms whose images lie 11.2 Å apart. There, at one mean-value k-point, away from Γ, VASP relaxed twelve defect structures with PBEsol, and then, with r²SCAN+rVV10, the best at each charge that the defect held. A relaxation stops, often at its first step in the second functional, once it is predicted to gain under 4 meV more in the first or 8 meV in the second, and that gain is counted. One that runs out of steps may have up to 50 meV left. The size correction (after Kumagai and Oba) uses a static permittivity of 13 to 21 by axis. Of three sites it is on the one that is lowest at a charge of −1, by 0.18 and 0.28 eV in PBEsol. Its other charges were started only there, and on another site its levels may differ.", "VASP then ran DD-RSH-CAM on two of the defect's structures and on the perfect cell, with the atoms held. Those are the states that were stable in r²SCAN or might become so, and the hybrid hasn't tested any other charge. The valence-band top is the perfect cell's highest level, moved by r²SCAN's step from its k-point to the true top, and the gap of 1.1 eV is DD-RSH-CAM's by our DFT code. DD-RSH-CAM's share of exact exchange falls from 100% at short range to 11% at long range, which is the inverse of the crystal's electronic permittivity, and is half way between at 0.4 Å.", "As the Fermi level rises through the gap, the defect's charge seems to go from +1 to −1. (+1/−1) isn't settled: at a charge of 0, not every starting structure settled in the search for a distortion that traps its electron. Whatever that state's energy, the charges +1 and −1 cross 0.90 eV above the valence-band top and 0.20 eV below the conduction-band bottom, so the donor level is at least that deep. The charge of −1 may not be stable at all, since the state at a charge of 0 may lie lower.", "Counting from the valence-band top, the study from r²SCAN+rVV10's energies, in HSE06's gap of 1.0 eV, has (+1/−1) unsettled at 0.68 eV.", "At a charge of −1, it has 2 S at 2.30 Å and 1 Ge at 2.40 Å, where S had 3 Ge at 2.40 to 2.43 Å (of which 2 Ge are now 3.53 Å away), and lies 1.6 Å off the site, and one Ge atom has moved 0.9 Å off its site. At a charge of +1, it has 2 S at 2.27 to 2.35 Å and 1 Ge at 2.41 Å, where S had 3 Ge at 2.40 to 2.43 Å (of which 2 Ge are now 3.38 to 3.95 Å away), and lies 1.7 Å off the site, and one Ge atom has moved 0.9 Å off its site.", "Not every starting structure settled in the search for a distortion that traps an electron at a charge of +1, so a lower state at a charge of 0 may have been missed.", "The remaining notes are on the crystal's structure and ground state.", "At its size, the gap in r²SCAN+rVV10 is typically 20 to 40% too narrow, by our tests, and can be under half the real one."]}, "run_times": {"this_property": ["Our DFT code, r²SCAN DFPT permittivity and Born charges with their ground state (20 atoms, 96 k-points, further k-points of its own for the field's response): 2.4 min on 16 vCPUs (AMD EPYC).", "Our DFT code, RPA@r²SCAN dielectric matrix at one q-point with its ground state (20 atoms, 3 k-points, 1,727 empty bands, 150 eV screening cutoff): 68 s on 16 vCPUs (Intel Xeon).", "Our DFT code, DD-RSH-CAM single point (20 atoms, 32 k-points): 2.4 min on 32 vCPUs (Intel Xeon).", "Our DFT code, DD-RSH-CAM's screened stand-in single point with band energies (20 atoms, 32 k-points, bands at 5 k-points): 1.8 min on 32 vCPUs (Intel Xeon).", "Our DFT code, r²SCAN single point, 2 runs (20 atoms): 10 s (20 k-points) and 21 s (96 k-points) on 4 vCPUs.", "Our DFT code, r²SCAN single point with band energies, 2 runs (20 atoms, 60 k-points): 8 s (bands at 26 k-points) and 14 s (bands at 85 k-points) on 16 vCPUs (AMD EPYC).", "Our DFT code, r²SCAN single point with band energies (20 atoms, 60 k-points, bands at 7 k-points): 15 s on 4 vCPUs (AMD EPYC).", "Our DFT code, HSE06 single point with band energies (20 atoms, 32 k-points, bands at 5 k-points): 3.5 min on 32 vCPUs (AMD EPYC).", "Our DFT code, r²SCAN single point with band energies (20 atoms, 72 k-points, bands at 4 k-points): 23 s on 4 vCPUs (Intel Xeon).", "Our DFT code, r²SCAN DFPT Γ-point phonons, permittivity and Born charges with their ground state (20 atoms, 96 k-points, further k-points of its own for the field's response): 1.8 min on 16 vCPUs (AMD EPYC).", "pydefect, finite-size charge corrections, 13 runs: 2 to 3 s each on 4 vCPUs, summing to 31 s.", "Its runs, timed or not, include those on the perfect crystal, and the semilocal search for the defect's structures."]}}